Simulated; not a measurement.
{"formula": "Mg8Pd2In", "space_group": "C2/m", "property": "orbital make-up of the electronic states", "method": {"name": "r²SCAN, with Löwdin's projections of the states", "program": "our DFT code", "known_error": "In our tests on 61 crystals, our DFT code and VASP agreed within 0.05 eV on a centre and 1 point on a share nine times in ten, but another choice of orbitals often changes a share by 10 to 60% of itself, and typically moves a centre by 0.1 eV, or by 0.3 for an early metal's d and 0.7 for a metal's p."}, "notes": ["Our DFT code projects the states on free atoms' orbitals, made orthogonal by Löwdin's method, and our own script averages over energy, so counts and shares are approximate.", "A shell's centre is the mean energy of the middle 80% of its filled states, over all its element's atoms, and its marks are the means around their 10% and 90% points. Its count includes its share of the bonds, so a formally empty shell has one too.", "Energies are from the Fermi level, and states are counted down to −12 eV, or −17 for In 5s and In 5p. A shell may have gaps between its marks, so its centre is a mean and needn't be a level. Weight in a distant band can pull a mark far out, and the centre too.", "Densities of states are of both spins, and are converged to about 5%, except beside narrow peaks and in dips. Those at the Fermi level are averaged over about 0.1 eV, so beside a steep edge they take in its tail.", "These states are calculated without spin–orbit coupling, which would split In 5p."], "caution": "Some of these results are doubtful; see the notes after them.", "values": {"filled_shells": {"Pd 4d": {"electrons_per_atom": 9.7, "centre_eV": -3.33, "lower_mark_eV": -4.0, "upper_mark_eV": -2.5}, "In 5s": {"electrons_per_atom": 1.7, "centre_eV": -5.78, "lower_mark_eV": -7.8, "upper_mark_eV": -2.3}, "In 5p": {"electrons_per_atom": 3.8, "centre_eV": -2.43, "lower_mark_eV": -5.1, "upper_mark_eV": -0.6}}, "states_at_the_fermi_level_per_eV_per_atom": 0.28, "mean_states_per_eV_per_atom_in_ranges_from_the_fermi_level": {"−1.5 to 0 eV": 0.34, "−0.3 to 0 eV": 0.32, "0 to 0.3 eV": 0.29, "0 to 1.5 eV": 0.31}, "shares_at_the_fermi_level_percent": {"In 5p": 16, "Pd 4d": 6, "In 5s": 1, "the rest": 77}, "states_at_the_fermi_level_per_eV_per_atom_of_its_element": {"Pd 4d": 0.085, "In 5s": 0.044, "In 5p": 0.5}}, "structure": {"cell": {"a": 15.122, "b": 4.506, "c": 6.991, "beta": 113.77}, "sites": [["Mg", "4i", 0.1163, 0, 0.4627], ["Mg", "4i", 0.1785, 0, 0.9275], ["Mg", "4i", 0.3266, 0, 0.7505], ["Mg", "4i", 0.4679, 0, 0.2657], ["Pd", "4i", 0.3061, 0, 0.335], ["In", "2a", 0, 0, 0]], "relaxed_in": "r²SCAN", "starting_structure": "a calculated one from the Alexandria database"}, "ground_state": {"method": "r²SCAN", "program": "our DFT code", "energy_above_hull_meV_per_atom": 12, "magnetic_order": "none"}, "notes_on_the_results": {"notes": ["Within 1.5 eV of the Fermi level the density of states, per eV and atom and averaged over about 0.1 eV, is highest (0.38) at the upper end of that range. Within 1.5 eV of the Fermi level it is lowest (0.27) at +1.15 eV.", "The rest of the states lies in shells that aren't named, such as most elements' outer s, or in no orbital, as between the atoms. At the Fermi level it is so large that the named shells are a poor description. Most metals' empty p shells aren't projected on, so their neighbours' counts and shares take in part of that weight."]}, "run_times": {"this_property": ["Our DFT code, r²SCAN single point with density of states (11 atoms, 384 k-points, 2,475-point k-mesh for the density of states): 55 s on 16 vCPUs (AMD EPYC)."]}}